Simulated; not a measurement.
{"formula": "ScRuCuIn", "space_group": "Pmmm", "property": "Mössbauer parameters", "of": {"nucleus": "99Ru"}, "method": {"name": "r²SCAN", "program": "dft", "known_error": "In our tests its isomer shifts missed 11 measured ones by 0.06 mm/s on average, of a range of 1.9."}, "notes": ["The parameters are for atoms at rest. Velocities are for the γ ray of 89.4 keV. The coupling is eQVzz, for the excited level's tabulated quadrupole moment Q of +231 mb (Stone, IAEA, INDC(NDS)-0833, 2021).", "The isomer shift is against Ru metal, from the density at the nucleus by a straight line that is fitted to the measured shifts of 11 sites. Four of those are complex ions, which we calculated in salts of our own choice. We haven't compared this nucleus's calculated couplings with measured ones.", "Spin–orbit coupling is left out, which can move the gradients at and beside In. In our tests it moved some heavy elements' by next to nothing, and Bi's in Bi₂Se₃ by over half."], "values": {"sites": {"Ru": {"isomer_shift_mm_per_s": -0.41, "quadrupole_coupling_mm_per_s": 0.81, "Vzz_1e21_V_per_m2": 10.4, "asymmetry": 0.46, "Vzz_axis": "along b"}}}, "structure": {"cell": {"a": 3.347, "b": 4.273, "c": 4.554}, "sites": [["Sc", "1a", 0, 0, 0], ["Ru", "1f", 0.5, 0.5, 0], ["Cu", "1d", 0.5, 0, 0.5], ["In", "1g", 0, 0.5, 0.5]], "relaxed_in": "r²SCAN", "starting_structure": "a calculated one from the Alexandria database"}, "ground_state": {"method": "r²SCAN", "program": "dft", "energy_above_hull_meV_per_atom": 67, "magnetic_order": "none"}, "notes_on_the_results": {"notes": ["By Löwdin's projections, Ru's d orbitals hold 7.63 electrons, and dxy + dx²−y² − (dxz + dyz)/2 − dz² is −0.07, with z along the axis of Vzz. These counts move charge from anions to cations, so they compare only between sites with like neighbours, and to about 0.03 electron. A positive imbalance makes Vzz more positive, but uneven p orbitals, which aren't counted, often outweigh it."]}, "run_times": {"this_property": ["r²SCAN single point with electric field gradients, 2 runs (4 atoms): 18 s (5,760 k-points) and 35 s (15,504 k-points) on 16 vCPUs (Intel Xeon).", "r²SCAN single point (4 atoms, 3,080 k-points): 45 s on 4 vCPUs (Intel Xeon).", "Together these used 17 vCPU-minutes."]}}